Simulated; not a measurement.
{"formula": "Rb2NbS3", "space_group": "P-1", "property": "orbital make-up of the electronic states", "method": {"name": "r²SCAN+rVV10, with Löwdin's projections of the states", "program": "our DFT code", "known_error": "In our tests on 61 crystals, our DFT code and VASP agreed within 0.05 eV on a centre and 1 point on a share nine times in ten, but another choice of orbitals often changes a share by 10 to 60% of itself, and typically moves a centre by 0.1 eV, or by 0.3 for an early metal's d and 0.7 for a metal's p."}, "notes": ["Our DFT code projects the states on free atoms' orbitals, made orthogonal by Löwdin's method, and our own script averages over energy, so counts and shares are approximate.", "A shell's centre is the mean energy of the middle 80% of its filled states, over all its element's atoms, and its marks are the means around their 10% and 90% points. Its count includes its share of the bonds, so a formally empty shell has one too.", "Energies are from the valence-band top, and states are counted down to −17 eV. A shell may have gaps between its marks, so its centre is a mean and needn't be a level. Weight in a distant band can pull a mark far out, and the centre too.", "The shares of the highest filled and the lowest empty state are means over any states that are degenerate with them. Those within 0.3 eV can differ, since a flatter band nearby can outweigh that state.", "The rest of the states lies in shells that aren't named, such as most elements' outer s, or in no orbital, as between the atoms. Most metals' empty p shells aren't projected on, so their neighbours' counts and shares take in part of that weight.", "These states are calculated without spin–orbit coupling, which would split Rb 4p.", "The remaining notes are on the crystal's structure and ground state.", "The gap in r²SCAN+rVV10 is typically 20 to 30% too narrow, by our tests."], "structure": {"cell": {"a": 7.019, "b": 7.513, "c": 8.509, "alpha": 74.02, "beta": 68.73, "gamma": 65.91}, "sites": [["Rb", "2i", 0.083, 0.1946, 0.1464], ["Rb", "2i", 0.3393, 0.5659, 0.3075], ["Nb", "2i", 0.3748, 0.053, 0.6714], ["S", "2i", 0.16, 0.3676, 0.7219], ["S", "2i", 0.2708, 0.944, 0.4881], ["S", "2i", 0.3921, 0.823, 0.9093]], "relaxed_in": "r²SCAN+rVV10", "starting_structure": "a calculated one from the Open Quantum Materials Database"}, "values": {"filled_shells": {"Rb 4p": {"electrons_per_atom": 6.0, "centre_eV": -11.27, "lower_mark_eV": -11.5, "upper_mark_eV": -11.1}, "Nb 4d": {"electrons_per_atom": 4.0, "centre_eV": null, "lower_mark_eV": null, "upper_mark_eV": -0.1}, "S 3p": {"electrons_per_atom": 4.8, "centre_eV": -2.9, "lower_mark_eV": -4.1, "upper_mark_eV": -1.8}}, "shares_within_0.3_eV_of_the_valence_band_top_percent": {"Nb 4d": 73, "S 3p": 17, "the rest": 10}, "shares_within_0.3_eV_of_the_conduction_band_bottom_percent": {"Nb 4d": 68, "S 3p": 23, "the rest": 8}, "shares_of_the_highest_filled_state_percent": {"Nb 4d": 73, "S 3p": 17, "the rest": 10}, "shares_of_the_lowest_empty_state_percent": {"Nb 4d": 66, "S 3p": 22, "the rest": 12}}, "ground_state": {"method": "r²SCAN+rVV10", "program": "our DFT code", "energy_above_hull_meV_per_atom": 31, "magnetic_order": "none"}, "notes_on_the_results": {"notes": ["Part of Nb 4d lies far down, among the s bands, which pull its lower mark down to −8.3 eV, and can pull its centre too, which comes out at −3.14 eV, so neither is given as a value.", "The highest energy at which Rb 4p holds most of the states is −10.96 eV, and the next band begins 6.35 eV above that."]}, "run_times": {"this_property": ["Our DFT code, r²SCAN+rVV10 single point with density of states (12 atoms, 4×4×4 k-mesh, 504-point k-mesh for the density of states): 39 s on 16 vCPUs (AMD EPYC)."]}}